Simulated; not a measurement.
{"formula": "Nb2Si", "space_group": "P-62m", "property": "electric field gradients and quadrupole couplings", "method": {"name": "r²SCAN", "program": "dft", "known_error": "In our tests on 74 crystals, 83 quadrupole couplings of various elements lay typically 10% from the measured ones, and within 25% four times in five, though small ones can be far off."}, "notes": ["The gradients are for atoms at rest. Vzz is the tensor's principal value of largest size. A coupling is the size of eQVzz/h, for the isotope's tabulated quadrupole moment Q (Stone, IAEA, INDC(NDS)-0833, 2021). A site's number counts its element's sites in the structure's order."], "caution": "Some of these results are doubtful; see the notes after them.", "values": {"sites": {"Nb1": {"Vzz_1e21_V_per_m2": 5.09, "asymmetry": 0.15, "Vzz_axis": "at right angles to c", "isotope": "93Nb", "quadrupole_coupling_size_MHz": 39.4, "highest_NQR_line_MHz": 6.56}, "Nb2": {"Vzz_1e21_V_per_m2": -2.55, "asymmetry": 0.42, "Vzz_axis": "at right angles to c", "isotope": "93Nb", "quadrupole_coupling_size_MHz": 19.7, "highest_NQR_line_MHz": 3.24}, "Si1": {"Vzz_1e21_V_per_m2": -0.99, "asymmetry": 0.0}, "Si2": {"Vzz_1e21_V_per_m2": 3.14, "asymmetry": 0.0}}}, "structure": {"cell": {"a": 7.068, "c": 3.424}, "sites": [["Nb", "3f", 0.4061, 0, 0], ["Nb", "3g", 0.7378, 0, 0.5], ["Si", "1a", 0, 0, 0], ["Si", "2d", "1/3", "2/3", 0.5]], "relaxed_in": "r²SCAN", "starting_structure": "a calculated one from the Open Quantum Materials Database"}, "ground_state": {"method": "r²SCAN", "program": "dft", "energy_above_hull_meV_per_atom": 111, "magnetic_order": "none"}, "notes_on_the_results": {"notes": ["By Löwdin's projections, Nb1's d orbitals hold 4.33 electrons, and dxy + dx²−y² − (dxz + dyz)/2 − dz² is +0.10, with z along the axis of Vzz; Nb2's d orbitals hold 4.42 electrons, and dxy + dx²−y² − (dxz + dyz)/2 − dz² is −0.13, with z along the axis of Vzz. These counts move charge from anions to cations, so they compare only between sites with like neighbours, and to about 0.03 electron. A positive imbalance makes Vzz more positive, but uneven p orbitals, which aren't counted, often outweigh it.", "At Si1 and Si2, a coarser mesh of k-points may change the gradient by up to a quarter, or by 0.04 × 10²¹ V/m² where it is small.", "The remaining notes are on the crystal's structure and ground state.", "Another structure of this formula, one built by analogy with a form of Ta₂Si, in space group I4/mcm, lies 86 meV per atom below the crystal."]}, "run_times": {"this_property": ["r²SCAN single point with electric field gradients (9 atoms, 3,456 k-points): 14 s on 16 vCPUs (AMD EPYC).", "r²SCAN single point with electric field gradients (9 atoms, 1,539 k-points): 19 s on 4 vCPUs (AMD EPYC).", "r²SCAN single point (9 atoms, 735 k-points): 14 s on 4 vCPUs (AMD EPYC).", "Together these used 5.9 vCPU-minutes."]}}